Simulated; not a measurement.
{"series": "The step along [1-10] between (110) terraces, on the (3 3 -2) faces of C11b crystals", "what_changes": "the crystal", "about": "These values are gathered from the members' own records, and the series may have further members that aren't given here. A pair of members is compared in the methods that have both. The methods disagree on it if two put it in opposite orders, each by more than any stated margin, and it's otherwise too close to tell if one is within that margin. Signs are counted likewise. A percentage is null where the mean size is within the margin. Agreement between methods doesn't show that they're right.", "quantities": [{"quantity": "the step's energy, in meV/Å, with its lowest ending and the chemical potentials midway", "methods_and_checks": ["Single points in VASP on PBEsol's structures, each stretched to the method's own bulk lattice, at 0 K and with no reconstruction. The slabs are about 18 Å thick, with 0.3 eV of smearing. The method missed our check against 13 measured step energies: r²SCAN+rVV10 was within 20% on Cu, Ag, Pt and Pb, but far off on TiN(111) and Nb(110). Its dipoles were 28% and 76% under two measured ones."], "members": [{"member": "MoSi₂", "r²SCAN+rVV10": 60.2, "PBEsol": 35.4, "RPBE": 38.7, "LDA": 34.7}, {"member": "WSi₂", "note": "Of the first ending: A numerical check moves PBEsol's -109 meV by 28 meV, so the values may be off by about as much. The thinner slab moves PBEsol's dipole of -0.029 debye by 0.009, so the dipoles are only rough. The energy is negative in r²SCAN+rVV10, PBEsol, RPBE and LDA, by which the unreconstructed terrace may be unstable against forming steps.", "r²SCAN+rVV10": -4.1, "PBEsol": -24.0, "RPBE": -22.7, "LDA": -20.5}], "agreement": {"margin": 3.0, "all methods": {"on_each_member's_sign": {"agree": 2, "disagree": 0}, "on_each_pair's_order": {"agree": 1, "disagree": 0}}, "PBEsol against r²SCAN+rVV10": {"on_each_member's_sign": {"agree": 2, "disagree": 0}, "on_each_pair's_order": {"agree": 1, "disagree": 0}, "mean_difference": -22.4, "mean_absolute_difference_as_percent_of_the_mean_size": 69.5, "mean_absolute_difference_in_changes_between_members_as_percent_of_their_mean_size": 7.6}, "RPBE against r²SCAN+rVV10": {"on_each_member's_sign": {"agree": 2, "disagree": 0}, "on_each_pair's_order": {"agree": 1, "disagree": 0}, "mean_difference": -20.1, "mean_absolute_difference_as_percent_of_the_mean_size": 62.4, "mean_absolute_difference_in_changes_between_members_as_percent_of_their_mean_size": 4.5}, "LDA against r²SCAN+rVV10": {"on_each_member's_sign": {"agree": 2, "disagree": 0}, "on_each_pair's_order": {"agree": 1, "disagree": 0}, "mean_difference": -20.9, "mean_absolute_difference_as_percent_of_the_mean_size": 65.2, "mean_absolute_difference_in_changes_between_members_as_percent_of_their_mean_size": 14.2}}}, {"quantity": "the step's dipole, in debye for each period, with its lowest ending and the chemical potentials midway", "methods_and_checks": ["Single points in VASP on PBEsol's structures, each stretched to the method's own bulk lattice, at 0 K and with no reconstruction. The slabs are about 18 Å thick, with 0.3 eV of smearing. The method missed our check against 13 measured step energies: r²SCAN+rVV10 was within 20% on Cu, Ag, Pt and Pb, but far off on TiN(111) and Nb(110). Its dipoles were 28% and 76% under two measured ones."], "members": [{"member": "MoSi₂", "r²SCAN+rVV10": -0.177, "PBEsol": -0.113, "RPBE": -0.186, "LDA": -0.081}, {"member": "WSi₂", "note": "Of the first ending: A numerical check moves PBEsol's -109 meV by 28 meV, so the values may be off by about as much. The thinner slab moves PBEsol's dipole of -0.029 debye by 0.009, so the dipoles are only rough. The energy is negative in r²SCAN+rVV10, PBEsol, RPBE and LDA, by which the unreconstructed terrace may be unstable against forming steps.", "r²SCAN+rVV10": -0.098, "PBEsol": -0.029, "RPBE": -0.096, "LDA": -0.004}], "agreement": {"margin": 0.02, "all methods": {"on_each_member's_sign": {"agree": 1, "disagree": 0, "too_close_to_tell": 1}, "on_each_pair's_order": {"agree": 1, "disagree": 0}}, "PBEsol against r²SCAN+rVV10": {"on_each_member's_sign": {"agree": 2, "disagree": 0}, "on_each_pair's_order": {"agree": 1, "disagree": 0}, "mean_difference": 0.0665, "mean_absolute_difference_as_percent_of_the_mean_size": 48.4, "mean_absolute_difference_in_changes_between_members_as_percent_of_their_mean_size": 6.3}, "RPBE against r²SCAN+rVV10": {"on_each_member's_sign": {"agree": 2, "disagree": 0}, "on_each_pair's_order": {"agree": 1, "disagree": 0}, "mean_difference": -0.0035, "mean_absolute_difference_as_percent_of_the_mean_size": 4.0, "mean_absolute_difference_in_changes_between_members_as_percent_of_their_mean_size": 13.9}, "LDA against r²SCAN+rVV10": {"on_each_member's_sign": {"agree": 1, "disagree": 0, "too_close_to_tell": 1}, "on_each_pair's_order": {"agree": 1, "disagree": 0}, "mean_difference": 0.095, "mean_absolute_difference_as_percent_of_the_mean_size": 69.1, "mean_absolute_difference_in_changes_between_members_as_percent_of_their_mean_size": 2.5}}}]}